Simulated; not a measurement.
{"formula": "BaCuV2O7", "space_group": "Pnma", "property": "pair of antisites", "of": {"defect": "Cu and V on each other's sites", "charge": 0}, "method": {"name": "r²SCAN supercell, relaxed in a fixed cell", "program": "dft", "known_error": "It wasn't checked against measurement; in our tests larger cells changed it by up to 0.52 eV, and may change it by more where the two atoms aren't neighbours or leave their sites."}, "notes": ["Two nearby atoms of unlike elements, from among Ba, Cu and V, were exchanged in a ferromagnetic supercell of 88 atoms that repeats every 9.3 Å, and all atoms were relaxed in the fixed cell.", "Only the neutral defect was calculated, though in a crystal with a gap a charged one may cost less.", "An element's sites are numbered in the order in which the structure lists them.", "The remaining notes are on the crystal's structure and ground state.", "r²SCAN can choose the wrong magnetic order, or give one to a crystal that really has none."], "caution": "Some of these results are doubtful; see the notes after them.", "structure": {"cell": {"a": 15.068, "b": 5.494, "c": 7.483}, "sites": [["Ba", "4c", 0.2009, 0.25, 0.1171], ["Cu", "4c", 0.1328, 0.25, 0.6143], ["V", "4c", 0.3941, 0.25, 0.8568], ["V", "4c", 0.4097, 0.25, 0.3862], ["O", "4c", 0.0174, 0.25, 0.1396], ["O", "4c", 0.374, 0.25, 0.6185], ["O", "4c", 0.4965, 0.25, 0.9192], ["O", "8d", 0.142, 0.4995, 0.7976], ["O", "8d", 0.1622, 0.4996, 0.4372]], "relaxed_in": "r²SCAN", "starting_structure": "a measured one from the Crystallography Open Database"}, "values": {"energy_to_exchange_two_nearby_atoms_eV": 2.71}, "ground_state": {"method": "r²SCAN", "program": "dft", "energy_above_hull_meV_per_atom": 0, "magnetic_order": "ferromagnetic", "kind_of_order_is_decided_in_this_method": false}, "notes_on_the_results": {"notes": ["Those differ slightly, which adds to the error of any difference between the runs, and can by itself fail a check.", "The cheapest pair is Cu–V1 (3.60 Å), whose exchange takes 2.71 eV.", "The mean distance to the atoms that were nearest to each site goes from 1.97 to 1.88 Å with V on Cu's site (5 O, which end at 1.60 to 1.96 Å) and from 1.69 to 1.84 Å with Cu on V1's site (3 O). The only distance that shortens by 0.4 Å or more, to under 3.6 Å, is O–V, from 2.07 to 1.60 Å.", "The exchanged atoms' moments: V +0.6 μB, against +0.0 on its own site; Cu +0.7 μB, against +0.7 on its own site. Each is counted in a sphere whose size follows the atom's shortest bond, so part of a change can come from that. It changes the crystal's net moment by +1.84 μB. The crystal's gap in r²SCAN is 1.40 eV, and the swap leaves 1.0 electrons in it, about 0.7 eV above the valence band, and 2.0 empty states in it, about 0.9 eV above the valence band. Further empty levels lie down to about 0.2 eV under the conduction band, and further filled levels lie up to about 0.3 eV above the valence band.", "A learned potential (PET-OMat) finds the crystal itself ready to distort, which may be its own error, so DFT started from the undistorted crystal. Other minima weren't looked for, and one may be lower. Also relaxed: Cu–V2 (3.48 Å), 0.02 eV higher; Cu–V1 (3.38 Å), 0.38 eV higher; Ba–Cu (3.86 Å), 1.37 eV higher; Ba–Cu (3.90 Å), 1.68 eV higher; Ba–Cu (3.72 Å), 1.85 eV higher; Ba–V2 (3.73 Å), 4.51 eV higher; Ba–V2 (3.65 Å), 4.69 eV higher; Ba–V1 (3.58 Å), 4.79 eV higher; Ba–V1 (3.50 Å), 5.35 eV higher.", "The remaining notes are on the crystal's structure and ground state.", "The magnetic order is undecided, since the lowest states are too close to rank with confidence.", "Without a U, the gap in r²SCAN of a compound with moments on an open d shell can be several times too narrow."]}, "run_times": {"this_property": ["The learned potential PET-OMat, relaxations of a supercell with an antisite pair (88 atoms, 10 defect positions): 3.1 min on 16 vCPUs (AMD EPYC).", "r²SCAN relaxation in a fixed cell, 14 runs (88 atoms, 4 k-points, spin-polarised): from 42 s (6 steps) to 5.1 min (27 steps) on 16 vCPUs (AMD EPYC), summing to 32 min.", "r²SCAN single point, 22 runs (spin-polarised): from 21 s (44 atoms, 32 k-points) to 2.4 min (88 atoms, 16 k-points) on 16 vCPUs (AMD EPYC), summing to 17 min.", "r²SCAN single point (44 atoms, 8 k-points, spin-polarised): 38 s on 4 vCPUs (AMD EPYC).", "r²SCAN relaxation in a fixed cell (88 atoms, 4 k-points, spin-polarised, 31 steps): 24 min on 16 vCPUs (AMD EPYC).", "r²SCAN relaxation in a fixed cell (88 atoms, 4 k-points, spin-polarised, 37 steps): 2.8 h on 32 vCPUs (AMD EPYC).", "r²SCAN relaxation in a fixed cell, with its SCF unconverged (88 atoms, 4 k-points, spin-polarised): 7.5 min on 16 vCPUs (AMD EPYC).", "r²SCAN single point (88 atoms, 4 k-points, spin-polarised): 2.2 min on 16 vCPUs (AMD EPYC).", "Together these used 114 vCPU-hours.", "Its runs, timed or not, include those on the perfect crystal."]}}